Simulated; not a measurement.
{"material": "amorphous Ge₂₅Se₇₀S₅", "nominal_atomic_percent": {"Ge": 25.0, "S": 5.0, "Se": 70.0}, "how_its_cells_were_made": "A learned potential (a NEP) cooled 6 melts of about 100 atoms (starting temperature 1200 K) at 0.7 K/ps, under 0.3 GPa, and another, PET-MAD, annealed them. VASP, in r²SCAN+rVV10 without spin, then relaxed each glass's atoms and volume at 0 K. The melts were cooled under a load, which was chosen to bring six trial glasses near their measured densities. So fast a quench leaves more disorder than a real glass has, and the composition may really crystallise or unmix.", "cell": "Number 1 of 6. One cell's values scatter about the glass's.", "atoms_in_the_cell": {"Ge": 25, "S": 5, "Se": 70}, "structure": {"method": "A learned potential's quench, last relaxed in r²SCAN+rVV10 by our DFT code.", "cubic_cell_side_angstrom": 14.598, "positions_angstrom": {"Ge": [[13.92, 10.25, 2.12], [4.33, 4.15, 0.35], [10.73, 3.9, 13.15], [7.9, 11.27, 7.71], [0.34, 13.95, 7.13], [7.19, 9.53, 1.53], [5.39, 3.62, 5.6], [2.08, 1.33, 0.72], [11.18, 3.01, 1.87], [9.92, 11.82, 1.05], [14.55, 0.13, 12.53], [8.38, 5.46, 10.82], [10.41, 2.15, 4.76], [8.5, 0.4, 7.35], [1.54, 6.01, 6.7], [3.9, 0.72, 3.6], [0.13, 8.66, 13.69], [2.86, 7.34, 13.63], [1.03, 9.02, 4.88], [7.31, 5.73, 7.93], [6.48, 6.61, 13.68], [1.65, 9.04, 8.41], [1.19, 12.27, 10.11], [7.2, 12.5, 13.78], [13.13, 1.6, 9.7]], "S": [[2.51, 6.96, 8.49], [2.04, 3.83, 6.76], [0.43, 1.48, 10.84], [3.29, 2.5, 13.85], [9.09, 3.52, 11.69]], "Se": [[6.2, 0.97, 7.84], [6.37, 10.31, 14.06], [5.64, 10.12, 3.27], [6.25, 4.95, 9.91], [2.26, 9.57, 14.18], [6.84, 1.26, 10.09], [7.62, 4.21, 6.13], [13.57, 12.04, 7.31], [2.24, 2.27, 2.9], [13.56, 12.15, 0.7], [2.88, 13.7, 0.82], [13.62, 1.31, 7.4], [4.93, 14.42, 1.66], [12.87, 4.24, 12.1], [12.15, 8.17, 11.52], [10.63, 1.89, 14.45], [2.06, 6.89, 4.58], [9.67, 2.16, 8.5], [5.4, 13.7, 12.77], [7.1, 10.16, 9.69], [9.48, 9.69, 6.82], [5.96, 11.87, 6.46], [9.46, 6.19, 8.84], [9.31, 0.09, 5.15], [12.37, 4.95, 1.26], [5.85, 1.42, 4.78], [8.9, 12.46, 12.12], [10.94, 10.24, 8.54], [1.54, 10.28, 2.97], [4.07, 3.67, 7.58], [0.84, 6.69, 12.54], [13.9, 9.0, 8.49], [14.42, 1.23, 0.06], [13.27, 8.58, 4.98], [8.13, 13.37, 1.19], [12.42, 3.91, 9.84], [13.77, 5.87, 6.74], [4.61, 5.02, 3.86], [13.45, 8.18, 1.03], [10.25, 11.0, 13.46], [1.56, 12.97, 12.39], [3.03, 6.02, 1.0], [9.42, 9.86, 2.31], [2.3, 10.23, 6.47], [12.43, 13.68, 12.37], [8.45, 7.18, 12.48], [6.71, 7.18, 1.39], [6.26, 7.59, 6.9], [13.42, 12.4, 9.64], [0.75, 13.97, 4.78], [4.78, 7.55, 12.3], [10.29, 9.24, 10.65], [6.17, 4.27, 13.45], [11.79, 13.05, 1.93], [9.31, 3.58, 3.21], [3.02, 13.44, 4.76], [2.5, 10.25, 10.28], [12.5, 10.59, 3.97], [10.88, 3.29, 6.79], [12.37, 1.71, 3.48], [10.51, 5.76, 0.03], [2.27, 13.64, 8.47], [9.2, 13.09, 8.58], [13.46, 6.76, 8.92], [6.49, 13.58, 10.69], [11.32, 0.51, 10.83], [5.78, 3.82, 2.2], [13.54, 10.02, 12.18], [6.61, 12.07, 4.23], [5.42, 8.79, 8.71]]}}, "density": {"method": "The volume that VASP's r²SCAN+rVV10 gave after the learned potential's quench.", "known_error": "It was about 4% under the measured density in 32 chalcogenide glasses and films.", "g_per_cm3": 4.01}, "thermal_conductivity": {"method": "Calculated by the harmonic theory of Allen and Feldman, in r²SCAN+rVV10 without spin, by our plane-wave PAW DFT code. That relaxed the cell's atoms again at its volume, to 0.003 eV/Å, and found its force constants by perturbation theory, at 300 eV and Γ. They were interpolated to 4×4×4 wavevectors, with the long-ranged forces of the Born charges. A mode's diffusivity sums its couplings to the others by the heat flux, and we gave that sum's delta function a Gaussian's standard deviation of 0.4 meV, which is four spacings of the lower half of the modes. The modes have Bose–Einstein statistics, and the structure is frozen at every temperature. Anharmonicity, the long free paths of sound waves, any electrons' heat and a film's interfaces are left out.", "known_error": "It usually reads low, and it failed its check on changes. For about 35 chalcogenide glasses and films at room temperature, it gave a median of about 0.75 of the measured value, and 0.6 to 1.15 for eight in ten. Most bulk selenides read about 0.7, as did Ge₂Sb₂Te₅, the best-measured film, while one laboratory's films and two Te-rich glasses mostly read high. It followed the changes among bulk Ge–Ga–Se glasses, but among like tellurides it did worse than assuming none. Other temperatures are unchecked, and many such glasses soften or crystallise below 600 K.", "at_300_k_w_per_m_k": 0.142, "along_x_y_and_z_at_300_k_w_per_m_k": [0.113, 0.128, 0.186], "by_temperature_w_per_m_k": {"100 K": 0.126, "150 K": 0.135, "200 K": 0.139, "250 K": 0.141, "300 K": 0.142, "400 K": 0.144, "500 K": 0.144, "600 K": 0.145}}, "dielectric_response": {"method": "Perturbation theory in r²SCAN+rVV10 by our DFT code, on one shifted k-point, with the ions' part from the harmonic modes at Γ. One soft mode can dominate that part in a cell.", "known_error": "These weren't checked against measurements, and defect levels in a quenched cell's gap can inflate them. In 99 chalcogenide cells the electronic constant was a median 6% above that of a method in VASP, and the static one 9%.", "electronic_dielectric_constant": 6.0, "static_dielectric_constant": 7.68, "mean_born_charges_e": {"Ge": 2.4, "S": -1.37, "Se": -0.76}}, "run_times": ["r²SCAN+rVV10 relaxation, perturbation theory with a field and Allen–Feldman sums in our DFT code (100 atoms): 1,143 s on 16 vCPUs (AMD EPYC)."]}